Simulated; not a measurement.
{"formula": "LiAlSi2O6", "space_group": "C2/c", "property": "relaxed structure and ground state", "method": {"name": "RPBE", "program": "dft", "in_general": "The crystal is relaxed with density functional theory in a plane-wave PAW code, using RPBE, a GGA functional, with spin. DFT starts from a learned potential's guess (PET-MAD or PET-OMat) where that lies near the starting structure, and from the starting structure too where the guess goes far. A few collinear magnetic orders are tried wherever a moment survives, and the relaxation keeps the starting symmetry unless such an order lowers it. All this is at 0 K, for perfectly ordered crystals, without zero-point energy, spin–orbit coupling, a Hubbard U or long-range dispersion forces."}, "values": {"volume_Å3_per_atom": 10.36, "density_g_per_cm3": 2.98, "formation_energy_eV_per_atom": -2.588, "band_gap_eV": 5.31, "least_direct_gap_eV": 5.4, "magnetic_order": "none"}, "structure": {"cell": {"a": 9.741, "b": 8.562, "c": 5.316, "beta": 110.89}, "sites": [["Li", "4e", 0, 0.2304, 0.25], ["Al", "4e", 0, 0.5975, 0.25], ["Si", "8f", 0.2073, 0.0926, 0.7423], ["O", "8f", 0.1095, 0.4173, 0.1396], ["O", "8f", 0.1333, 0.2635, 0.6997], ["O", "8f", 0.1468, 0.0181, 0.435]], "relaxed_in": "RPBE", "starting_structure": "a measured one from the Crystallography Open Database", "before_relaxation": {"space_group": "C2/c", "cell": {"a": 9.462, "b": 8.392, "c": 5.221, "beta": 110.18}, "sites": [["Li", "4e", 0, 0.2253, 0.25], ["Al", "4e", 0, 0.5933, 0.25], ["Si", "8f", 0.2059, 0.0935, 0.7441], ["O", "8f", 0.1097, 0.4177, 0.1406], ["O", "8f", 0.1353, 0.2671, 0.6995], ["O", "8f", 0.1434, 0.0133, 0.4417]]}}, "measured": ["Measured at 293 K: a = 9.462 Å, b = 8.392 Å, c = 5.221 Å and β = 110.18° (Acta Crystallographica B, 1999; COD 2003129). The relaxed volume is 6.5% larger. In the measured cell, the relaxed fractional coordinates put every atom within 0.07 Å of its measured place."], "notes_on_the_results": {"notes": ["Relaxed LiAlSi₂O₆: space group C2/c, 20 atoms in the primitive cell, 10.36 Å³ per atom, 2.98 g/cm³", "Neighbours: Li has 6 O (2 at 2.12, 2 at 2.30 and 2 at 2.31 Å). Al has 6 O (2 at 1.85, 2 at 1.97 and 2 at 2.08 Å) [AlO₆ octahedron, uneven bonds, angles 78 to 100°]. Si has 4 O (1 at 1.61, 2 at 1.65 and 1 at 1.67 Å) [SiO₄ tetrahedron, angles 103 to 118°]. O1 has 1 Si at 1.67 Å, 2 Al at 1.97 and 2.08 Å and 1 Li at 2.12 Å. O2 has 1 Si at 1.61 Å, 1 Al at 1.85 Å (Si–O–Al 150°) and 1 Li at 2.30 Å. O3 has 2 Si at 1.65 Å (139° apart) and 1 Li at 2.31 Å. The shortest Li–Si distance is 2.92 Å, Li–Al 3.04 Å, Si–Si 3.10 Å, Al–Al 3.14 Å and Al–Si 3.15 Å.", "Formation energy: −2.588 eV per atom, from bcc Li (space group Im-3m), fcc Al (space group Fm-3m), Si (space group Fd-3m) and O₂ molecules.", "Magnetism: no moments survive from a start with parallel spins.", "Band gap (RPBE): 5.31 eV, indirect, from the zone-boundary point k = (1, 0, 0) to Γ. The least direct gap is 5.40 eV, at Γ. Here k is in the reciprocal axes of the conventional cell."]}, "run_times": {"this_calculation": ["RPBE single point, 2 runs (20 atoms): 12 s (175 k-points) and 15 s (48 k-points, spin-polarised) on 4 vCPUs (Intel Xeon).", "RPBE relaxation (20 atoms, 48 k-points, 9 steps): 42 s on 4 vCPUs (Intel Xeon).", "RPBE single point with band energies (20 atoms, 48 k-points, bands at 106 k-points): 5 s on 16 vCPUs (AMD EPYC).", "RPBE single point with band energies (20 atoms, 48 k-points, bands at 10 k-points): 5 s on 4 vCPUs (Intel Xeon).", "Together these used 6.3 vCPU-minutes."]}}